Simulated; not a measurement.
{"material": "amorphous Ta₇₆La₁₆Ti₈ oxide", "family": "optical oxide films and glasses", "design": {"base": "Ta", "second": "La", "second_percent": 16, "third": "Ti", "third_percent": 8, "fourth": null, "fourth_percent": 0}, "nominal_atomic_percent": {"La": 4.85, "O": 69.7, "Ta": 23.03, "Ti": 2.42}, "method": "One cell of this glass, which learned potentials quenched from the melt and DFT then relaxed. One cell's values scatter about the glass's. Springs kept the hot anions from pairing. So fast a quench leaves more disorder than a real glass has, and the composition may really crystallise or unmix. VASP then calculated the cells in r²SCAN+rVV10 at one k-point, without spin. A cell counts as relaxed if no force is over 0.15 eV/Å. A learned potential proposes how the ions follow a strain or a field, and directions in which it slides are pinned. That can leave one cell's modulus a fifth too high. The moduli are Voigt's averages, an upper bound. Neighbours are counted within 1.32 times the cation's usual distance to its three nearest anions, and their means are over the cations. The mean bond length averages each kind of bond's median. The formation energy is from the elements' crystals and molecules, whose runs had their own cutoff and k-meshes, with no correction. The electrons' responses are plain r²SCAN's. The spectrum is of independent electrons on a finer mesh, with the empty bands raised by HSE06's shift. Tauc's line is fitted where α is 30,000 to 200,000 per cm, and no gap is given where it ends well below the cells' lowest transitions. The index is at 633 nm, from ε∞ in a finite field, with that spectrum's dispersion.", "check_against_measurements": {"summary": "Against measurements on dense films and bulk glasses of oxides and oxynitrides, this method's mean error, and its root-mean-square error in a change, were: density 1% low and 5% (45 cases); Young's modulus 18% low and 21% (29 cases); index 1% high and 3% (34 cases); dielectric constant κ 3% low and 37% (76 cases); Tauc gap 13% low and 23% (31 cases, and 1 with no value). Over amorphous materials of all sorts, they were 1% high and 2% for 50 bond lengths, and 1% high and 13% for 53 coordination numbers. No formation energy or thermal conductivity was compared.", "properties": {"density": {"bar": "met", "least_change_taken_as_resolved": "12%"}, "Young's modulus": {"bar": "missed, with an error in a change of 21% (23% among films), against a bar of 11% and 64% for predicting no change", "least_change_taken_as_resolved": "26%"}, "refractive index": {"bar": "missed, with an error in a change of 4.1% among films, against a bar of 3.5% and 19% for predicting no change", "least_change_taken_as_resolved": "7%"}, "dielectric constant κ": {"bar": "missed, with an error in a change of 37% (45% among films), against a bar of 15% and 90% for predicting no change", "least_change_taken_as_resolved": "57%"}, "Tauc gap": {"bar": "missed, with an error in a change of 23%, against a bar of 9% and 39% for predicting no change", "least_change_taken_as_resolved": "26%"}, "mean bond length": {"bar": "missed, with an error in a change of 2.7% among films, against a bar of 2% and 22% for predicting no change", "least_change_taken_as_resolved": "4%"}, "mean coordination number": {"bar": "missed, with an error in a change of 13% (15% among films), against a bar of 10% and 69% for predicting no change", "least_change_taken_as_resolved": "17%"}}}, "atoms_in_the_cell": {"La": 5, "O": 69, "Ta": 23, "Ti": 2}, "density_g_per_cm3": 7.255, "youngs_modulus_gpa": 96.687, "mean_coordination": 6.0, "mean_bond_length_angstrom": 2.083, "formation_energy_ev_per_atom": -3.172, "static_dielectric_constant": 20.728, "refractive_index": 2.092, "tauc_gap_ev": 4.831, "bulk_modulus_gpa": 73.169, "shear_modulus_gpa": 37.775, "electronic_dielectric_constant": 4.208, "hse06_gap_between_levels_at_gamma_ev": 4.566, "failures": [], "structure_from_the_learned_potential": {"cubic_cell_side_angstrom": 11.256, "positions_angstrom": {"La": [[7.673, 9.202, 8.827], [10.983, 8.187, 6.454], [7.895, 6.353, 2.491], [8.245, 9.934, 4.025], [2.251, 5.123, 9.016]], "O": [[1.414, 8.74, 8.027], [9.54, 3.776, 6.003], [2.522, 8.654, 2.095], [2.055, 3.947, 6.75], [8.389, 9.816, 11.095], [4.161, 5.612, 6.085], [1.932, 0.634, 0.348], [4.29, 10.448, 0.964], [0.254, 6.539, 1.932], [9.303, 4.556, 3.275], [4.392, 1.402, 10.388], [4.471, 1.461, 5.762], [10.21, 10.347, 5.124], [4.043, 6.344, 1.289], [7.705, 5.567, 6.828], [3.578, 8.251, 10.769], [6.469, 5.724, 4.363], [8.137, 0.729, 9.27], [4.246, 5.702, 9.764], [6.316, 10.747, 5.611], [8.303, 5.033, 9.398], [0.056, 2.637, 0.993], [6.002, 10.484, 10.042], [10.985, 1.23, 6.674], [7.318, 3.352, 1.676], [3.566, 2.863, 8.5], [9.907, 10.256, 8.079], [11.023, 1.084, 9.637], [10.756, 1.759, 3.775], [1.959, 1.641, 5.235], [1.042, 10.948, 3.266], [11.123, 4.798, 10.097], [6.344, 7.611, 9.687], [6.512, 5.623, 0.414], [10.446, 6.033, 7.629], [6.484, 8.418, 4.438], [6.17, 8.314, 1.034], [8.827, 7.249, 4.495], [2.162, 2.032, 2.65], [2.227, 0.927, 7.818], [9.195, 5.432, 0.689], [2.558, 6.002, 3.485], [3.761, 3.588, 4.64], [1.676, 6.159, 11.238], [1.627, 2.949, 10.117], [0.825, 8.285, 4.296], [4.993, 2.023, 2.688], [4.045, 9.876, 7.143], [2.67, 10.616, 9.603], [9.085, 2.884, 11.036], [6.884, 10.825, 2.377], [1.567, 10.327, 5.81], [10.243, 7.795, 10.776], [6.524, 3.086, 10.078], [0.828, 9.41, 0.3], [6.288, 3.298, 6.01], [8.526, 8.297, 6.784], [9.312, 8.673, 2.159], [10.416, 11.22, 1.358], [5.943, 1.178, 7.883], [1.588, 6.547, 6.345], [0.708, 4.459, 4.499], [3.622, 11.011, 3.849], [9.911, 3.04, 8.494], [6.717, 0.977, 0.477], [3.638, 8.518, 4.786], [5.95, 8.005, 6.873], [8.343, 1.179, 6.716], [7.387, 1.484, 4.106]], "Ta": [[6.759, 1.705, 2.292], [10.345, 3.603, 4.358], [6.312, 1.214, 9.743], [10.882, 6.194, 0.21], [0.246, 0.418, 5.094], [2.699, 1.422, 9.741], [6.139, 10.127, 0.716], [5.145, 9.207, 5.715], [6.634, 1.417, 6.066], [7.448, 7.113, 5.757], [9.21, 4.745, 7.705], [2.671, 9.741, 0.083], [2.327, 5.314, 5.289], [0.714, 1.081, 1.732], [3.5, 1.592, 3.854], [2.325, 6.745, 1.779], [5.162, 6.852, 10.875], [3.058, 2.324, 6.75], [10.014, 9.455, 0.669], [7.696, 4.249, 11.008], [2.168, 9.406, 3.919], [9.732, 0.809, 8.159], [10.798, 2.876, 10.318]], "Ti": [[5.308, 4.59, 5.181], [2.344, 10.13, 7.665]]}}, "structure_relaxed_by_dft": {"cubic_cell_side_angstrom": 11.15, "positions_angstrom": {"La": [[7.468, 9.256, 8.579], [10.892, 8.151, 6.505], [7.61, 6.325, 2.407], [8.245, 9.719, 3.973], [2.175, 5.263, 8.748]], "O": [[1.535, 8.579, 8.041], [9.345, 3.679, 5.94], [2.521, 8.507, 2.111], [1.856, 3.806, 6.67], [8.199, 9.743, 11.0], [4.031, 5.397, 6.191], [1.908, 0.667, 0.355], [4.276, 10.39, 1.061], [0.313, 6.344, 1.93], [9.073, 4.491, 3.218], [4.354, 1.466, 10.347], [4.516, 1.426, 5.7], [10.126, 10.243, 5.111], [4.037, 6.173, 1.21], [7.596, 5.558, 6.77], [3.588, 8.222, 10.706], [6.267, 5.687, 4.368], [8.092, 0.744, 9.223], [4.198, 5.74, 9.514], [6.332, 10.693, 5.42], [8.228, 5.022, 9.29], [0.121, 2.702, 1.032], [5.856, 10.433, 9.965], [10.932, 1.255, 6.636], [7.171, 3.414, 1.639], [3.6, 2.897, 8.398], [9.871, 10.123, 8.075], [11.012, 1.093, 9.589], [10.73, 1.706, 3.691], [2.027, 1.469, 5.2], [1.13, 10.798, 3.258], [10.974, 4.811, 9.972], [6.32, 7.621, 9.56], [6.422, 5.601, 0.324], [10.359, 5.985, 7.533], [6.281, 8.35, 4.247], [6.125, 8.221, 1.075], [8.577, 7.23, 4.342], [2.268, 1.929, 2.646], [2.255, 0.938, 7.768], [9.062, 5.455, 0.679], [2.579, 5.854, 3.445], [3.625, 3.458, 4.685], [1.65, 6.212, 11.032], [1.632, 3.024, 10.011], [0.67, 8.082, 4.261], [5.049, 1.931, 2.82], [4.062, 9.847, 7.017], [2.707, 10.543, 9.549], [9.019, 2.86, 10.984], [6.89, 10.763, 2.382], [1.517, 10.112, 5.809], [10.18, 7.79, 10.61], [6.453, 3.116, 9.906], [0.825, 9.374, 0.364], [6.266, 3.279, 6.009], [8.412, 8.28, 6.628], [9.282, 8.562, 2.065], [10.296, 0.019, 1.373], [5.951, 1.106, 7.789], [1.558, 6.418, 6.339], [0.564, 4.429, 4.429], [3.785, 10.64, 4.042], [9.824, 2.998, 8.43], [6.712, 0.999, 0.472], [3.472, 8.22, 4.81], [5.832, 8.043, 6.67], [8.334, 1.086, 6.682], [7.555, 1.622, 4.068]], "Ta": [[6.806, 1.719, 2.302], [10.114, 3.522, 4.275], [6.235, 1.245, 9.663], [10.771, 6.184, 0.198], [0.288, 0.405, 5.082], [2.668, 1.465, 9.674], [6.152, 10.04, 0.718], [4.983, 9.234, 5.412], [6.653, 1.391, 5.982], [7.244, 7.064, 5.688], [9.106, 4.7, 7.621], [2.675, 9.719, 0.155], [2.204, 5.176, 5.207], [0.705, 1.119, 1.786], [3.547, 1.372, 3.88], [2.332, 6.619, 1.717], [5.09, 6.833, 10.689], [3.081, 2.351, 6.69], [9.901, 9.426, 0.594], [7.633, 4.22, 10.902], [2.055, 9.164, 3.942], [9.688, 0.803, 8.138], [10.743, 2.896, 10.248]], "Ti": [[5.193, 4.49, 5.203], [2.404, 10.016, 7.649]]}}, "run_times": ["melt and quench on the learned potential PET-MAD-S 1.6 (with VASP's single points, to correct its pressure), 6 runs (96 to 102 atoms): 5,693 to 10,340 s each on 4 vCPUs (AMD EPYC, Intel Xeon).", "r²SCAN+rVV10 relaxation in VASP, 6 runs (96 to 102 atoms): 1,183 to 7,700 s each on 16 vCPUs (AMD EPYC, Intel Xeon).", "r²SCAN response to a field in VASP, 4 runs (99 to 102 atoms): 2,013 to 5,810 s each on 16 vCPUs (AMD EPYC, Intel Xeon).", "r²SCAN+rVV10 force constants in VASP, 4 runs (99 to 102 atoms): 722 to 1,130 s each on 16 vCPUs (AMD EPYC, Intel Xeon).", "r²SCAN+rVV10 elastic constants in VASP, 6 runs (96 to 102 atoms): 1,374 to 4,269 s each on 16 vCPUs (AMD EPYC, Intel Xeon).", "HSE06 levels in VASP, 4 runs (99 to 102 atoms): 373 to 639 s each on 16 vCPUs (AMD EPYC).", "r²SCAN optical spectrum in VASP, 4 runs (99 to 102 atoms): 1,146 to 2,631 s each on 16 vCPUs (AMD EPYC, Intel Xeon).", "r²SCAN response to a field in VASP (again, by damped steps, as the Born charges had missed their sum rule) (102 atoms): 3,913 s on 16 vCPUs (Intel Xeon)."]}